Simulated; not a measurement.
{"formula": "BaSr5Ag6", "space_group": "Cmmm", "property": "Bader charges", "method": {"name": "r²SCAN, with Bader's analysis of the density", "program": "our DFT code", "known_error": "In our tests on over 100 crystals, our DFT code's and VASP's mean charges of an element differed by 0.01 e in the median, and by about 0.3 e at most, in perchlorates, where our DFT code's match a calculation with all the electrons."}, "notes": ["A Bader charge is not an oxidation state: in a salt it's usually smaller, and in an alloy it also counts how the atoms share the space.", "Our own script averages the atoms' charges, and gives any maximum of the density on a bond between two like atoms of a non-metal or metalloid to those atoms.", "Electrons between the atoms, as in an electride, count as an atom's unless the density has a maximum there."], "values": {"mean_charges_e": {"Ba": 1.09, "Sr": 1.29, "Ag": -1.26}, "mean_basin_volumes_Å3": {"Ba": 29.3, "Sr": 21.6, "Ag": 37.7}}, "structure": {"cell": {"a": 5.575, "b": 16.707, "c": 7.814}, "sites": [["Ba", "2a", 0, 0, 0], ["Sr", "2d", 0, 0, 0.5], ["Sr", "4i", 0, 0.3326, 0], ["Sr", "4j", 0, 0.3333, 0.5], ["Ag", "4l", 0, 0.5, 0.2607], ["Ag", "8n", 0, 0.1704, 0.256]], "relaxed_in": "r²SCAN", "starting_structure": "a calculated one from the Alexandria database"}, "ground_state": {"method": "r²SCAN", "program": "our DFT code", "energy_above_hull_meV_per_atom": 59, "magnetic_order": "none"}, "run_times": {"this_property": ["Our DFT code, r²SCAN single point with Bader charges (12 atoms, 270 k-points): 16 s on 16 vCPUs (AMD EPYC)."]}}